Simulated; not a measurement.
{"formula": "Na2TiSi4O11", "space_group": "I4/m", "property": "electronic permittivity and Born charges", "method": {"name": "HSE06 perturbation theory, with the ions held, on the structure from r²SCAN", "program": "dft", "known_error": "In our tests of HSE06 on 19 crystals without moments, the electronic permittivity was typically 2% from the measured one, and at worst 35% too low."}, "notes": ["The indices and the reflectance, at normal incidence, hold well below the gap and above the vibrations, and the polarisability is by Clausius and Mossotti's relation. A single permittivity is a mean over directions, and the single index and the reflectance follow from the mean electronic permittivity. The principal indices are listed lowest first, and the birefringence is their spread.", "Tensors have x along a and y in the plane of a and b, and a Born tensor is that of the atom at its site's listed position, with a row for each direction of the field. An element's sites are numbered in the structure's order.", "The remaining notes are on the crystal's structure and ground state.", "In a wide-gap oxide of Ti, V, Nb, Ta, Mo or W, the gap in r²SCAN is typically 0 to 15% below the measured edge of absorption, by our tests."], "caution": "Some of these results are doubtful; see the notes after them.", "values": {"electronic_permittivity": 2.81, "refractive_index": 1.67, "principal_refractive_indices": [1.618, 1.618, 1.783], "birefringence": 0.165, "reflectance_below_the_gap": 0.064, "electronic_polarisability_Å3_per_formula_unit": 20.2, "electronic_permittivity_tensor": [[2.62, 0, 0], [0, 2.62, 0], [0, 0, 3.18]], "born_charges_e": [{"site": "Na", "mean": 1.08, "tensor": [[0.93, 0.06, 0], [0.04, 1.15, 0], [0, 0, 1.16]]}, {"site": "Ti", "mean": 6.08, "tensor": [[4.64, 0.42, 0], [-0.42, 4.64, 0], [0, 0, 8.96]]}, {"site": "Si", "mean": 3.38, "tensor": [[3.0, -0.19, 0.33], [0.19, 3.97, -0.14], [-0.24, 0.18, 3.16]]}, {"site": "O1", "mean": -3.09, "tensor": [[-1.23, -0.05, 0], [0.05, -1.23, 0], [0, 0, -6.82]]}, {"site": "O2", "mean": -3.16, "tensor": [[-0.95, -0.06, 0], [0.06, -0.95, 0], [0, 0, -7.59]]}, {"site": "O3", "mean": -1.72, "tensor": [[-1.29, 0.09, 0], [-0.02, -1.13, 0], [0, 0, -2.73]]}, {"site": "O4", "mean": -1.99, "tensor": [[-1.21, 0.14, 0.04], [0.12, -3.29, 0.26], [0.08, 0.19, -1.47]]}, {"site": "O5", "mean": -1.81, "tensor": [[-2.07, -0.75, 0.39], [-0.88, -2.02, 0.2], [0.43, 0.31, -1.34]]}]}, "measured": ["Measured: refractive index 1.612 (narsarsukite, at 589 nm, tetragonal)."], "structure": {"cell": {"a": 10.745, "c": 7.806}, "sites": [["Na", "8h", 0.1286, 0.1835, 0], ["Ti", "4e", 0, 0, 0.2564], ["Si", "16i", 0.012, 0.6914, 0.3078], ["O", "2a", 0, 0, 0], ["O", "2b", 0, 0, 0.5], ["O", "8h", 0.1968, 0.5444, 0], ["O", "16i", 0.0511, 0.8225, 0.2315], ["O", "16i", 0.0973, 0.3683, 0.1876]], "relaxed_in": "r²SCAN", "starting_structure": "a measured one from the Crystallography Open Database"}, "ground_state": {"method": "r²SCAN", "program": "dft", "energy_above_hull_meV_per_atom": 11, "magnetic_order": "none"}, "notes_on_the_results": {"notes": ["The structure's stability wasn't tested in HSE06. In r²SCAN a vibration at Γ is imaginary, at 390i cm⁻¹."]}, "run_times": {"this_property": ["HSE06 single point (36 atoms, 2×2×2 k-mesh): 28 s on 16 vCPUs (Intel Xeon).", "HSE06 DFPT permittivity and Born charges with their ground state (36 atoms, 2×2×2 k-mesh, further k-points of its own for the field's response): 2.6 min on 16 vCPUs (Intel Xeon).", "Together these used 49 vCPU-minutes."]}}